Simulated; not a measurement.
{"formula": "AgAuIn2O4", "space_group": "P-6m2", "property": "point defect", "of": {"defect": "In vacancy"}, "method": {"name": "HSE06 supercell at one k-point, with the atoms held where r²SCAN left them after a search in PBEsol, and corrected for its size", "program": "VASP 6.6.1, with our DFT code for the band gap and the permittivities, and pydefect 0.10.1 for the correction", "known_error": "This sort of defect wasn't checked systematically, but donors' levels deeper than 0.1 eV were 0.3 eV from measured ones on average, and anion vacancies' 0.5 eV; those tests had no host whose gap r²SCAN closes."}, "notes": ["Charges from +1 to −3 were calculated, in a supercell of 72 atoms whose images lie 9.9 Å apart. There, at one mean-value k-point, away from Γ, VASP relaxed 22 defect structures with PBEsol, and then, with r²SCAN, the best at each charge that the defect held. A relaxation stops, often at its first step in the second functional, once it is predicted to gain under 4 meV more in the first or 8 meV in the second, and that gain is counted. One that runs out of steps may have up to 50 meV left. The size correction (after Kumagai and Oba) uses a static permittivity of 7.4 to 8.8 by axis, from our DFT code's perturbation theory with r²SCAN. That functional gives this crystal next to no gap, so the permittivity is a rough one, from a coarse k-mesh that avoids the points of high symmetry, and with the response to a field in HSE06.", "The remaining notes are on the crystal's structure and ground state.", "r²SCAN puts Cu's and Ag's filled d levels too high, so such a compound's gap is typically 0.8 to 1.5 eV too narrow, and can close."], "caution": "Some of these results are doubtful; see the notes after them.", "values": {"host_band_gap_eV": 0.73, "stable_charges": [0, -1], "transition_levels": [{"charges": "0/-1", "above_valence_band_eV": null, "below_conduction_band_eV": null}]}, "structure": {"cell": {"a": 3.301, "c": 12.506}, "sites": [["Ag", "1a", 0, 0, 0], ["Au", "1d", "1/3", "2/3", 0.5], ["In", "2i", "2/3", "1/3", 0.2519], ["O", "2g", 0, 0, 0.1667], ["O", "2h", "1/3", "2/3", 0.336]], "relaxed_in": "r²SCAN", "starting_structure": "a calculated one from the Open Quantum Materials Database"}, "ground_state": {"method": "r²SCAN", "program": "our DFT code", "energy_above_hull_meV_per_atom": 19, "magnetic_order": "none"}, "notes_on_the_results": {"notes": ["VASP then ran HSE06 on two of the defect's structures and on the perfect cell, with the atoms held. Those are the states that were stable in r²SCAN or might become so, and the hybrid hasn't tested any other charge. The valence-band top is the perfect cell's highest level, moved by r²SCAN's step from its k-point to the true top, and the gap of 0.7 eV is HSE06's by our DFT code. Spin–orbit coupling is left out, and may narrow that gap by up to a few tenths of an eV.", "A carrier is widely spread in the hybrid. In so small a cell its exchange with itself and the size correction then make its level too deep, so that isn't settled. In our tests such acceptors came out 0.15 to 0.35 eV deeper than measured.", "As the Fermi level rises through the gap, the defect's charge goes from 0 to −1. (0/−1) isn't settled, and came out 0.16 eV above the valence-band top and 0.57 eV below the conduction-band bottom. No positive state was found to be stable in the gap.", "Counting from the valence-band top, the study from r²SCAN's energies, in the same gap, has (0/−1) not settled.", "At a charge of −1, one Ag atom nearby moves 3.7 Å, into the empty site, and then has 6 O at 2.03 to 2.39 Å. At a charge of 0, with one unpaired electron and 71% of the atoms' spin on six Au, one Ag atom nearby moves 3.7 Å, into the empty site, and then has 6 O at 2.01 to 2.37 Å.", "At a charge of 0 a carrier has a wide orbital, which in so small a cell gains up to 0.12 eV too much by exchange with itself, so it may be bound that much less.", "At a charge of −1 or above, the vacancy's holes can bond the anions around it in many ways. So further starting structures brought those anions together, or moved one towards the empty site. The most promising new structures, if any, were also relaxed in r²SCAN, and count where it finds them clearly lower. A still lower one isn't ruled out. Not every starting structure settled in the search for a distortion that traps a hole at a charge of −1, so a lower state at a charge of 0 may have been missed.", "At a charge of −1 and 0 it has in effect become Ag on In's site beside a vacancy of Ag. No barrier to that change was calculated, so a plain vacancy may persist, with other levels. Only the nearest neighbours are listed, so longer bonds may be left out.", "In r²SCAN the crystal's bands meet or nearly do, so its step to the valence-band top is rough.", "The remaining notes are on the crystal's structure and ground state.", "Spin–orbit coupling takes the ground state's density of states at the Fermi level from 0.02 to 0.11 per eV per atom."]}, "run_times": {"this_property": ["Our DFT code, r²SCAN single point (8 atoms, 98 k-points): 6 s on 4 vCPUs (AMD EPYC).", "Our DFT code, HSE06 single point with band energies (8 atoms, 192 k-points, bands at 4 k-points): 58 s on 16 vCPUs (AMD EPYC).", "Our DFT code, HSE06 single point (8 atoms, 192 k-points): 23 s on 16 vCPUs (AMD EPYC).", "Our DFT code, r²SCAN single point with band energies (8 atoms, 243 k-points, bands at 4 k-points): 11 s on 4 vCPUs (AMD EPYC).", "Our DFT code, r²SCAN DFPT permittivity and Born charges with their ground state (8 atoms, 98 k-points): 4.7 min on 4 vCPUs (AMD EPYC).", "Our DFT code, HSE06 DFPT permittivity and Born charges with their ground state (8 atoms, 98 k-points): 16 min on 16 vCPUs (AMD EPYC).", "Our DFT code, r²SCAN DFPT Γ-point phonons with their ground state (8 atoms, 98 k-points): 22 min on 4 vCPUs (AMD EPYC).", "pydefect, finite-size charge corrections, 23 runs: 2 to 3 s each on 4 vCPUs (AMD EPYC), summing to 64 s.", "Its runs, timed or not, include those on the perfect crystal, and the semilocal search for the defect's structures."]}}